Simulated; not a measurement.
{"formula": "TlMnAuS2", "space_group": "Cmme", "property": "effective masses", "method": {"name": "r²SCAN without spin–orbit coupling or phonons, as the bare bands' conductivity masses, averaged over each edge's carriers at 300 K", "program": "The DFT code and BoltzTraP2 26.3.1", "known_error": "We have no test on magnets, whose masses depend strongly on the functional."}, "notes": ["A carrier's mass is the harmonic mean over directions.", "The distance to the next band is the least at one k-point, among the states within 0.1 eV of the edge.", "Spin–orbit coupling on its heavy atoms can change the masses markedly.", "The moments are held in their order, which a real crystal may have lost at 300 K. Another order, even of nearly the same energy, can halve or double a heavy mass.", "The remaining notes are on the crystal's structure and ground state.", "With spin–orbit coupling a gap in r²SCAN is usually too narrow, so it needn't be nearer the real one than the gap without.", "r²SCAN can choose the wrong magnetic order, or give one to a crystal that really has none."], "caution": "The crystal's structure or ground state is in some doubt; see the notes after the results.", "structure": {"cell": {"a": 5.988, "b": 13.117, "c": 5.953}, "sites": [["Tl", "4g", 0, 0.25, 0.2704], ["Mn", "4a", 0.25, 0, 0], ["Au", "4d", 0, 0, 0.5], ["S", "8m", 0, 0.113, 0.8029]], "relaxed_in": "r²SCAN", "starting_structure": "a calculated one from the Alexandria database"}, "values": {"electron_mass_mₑ": 0.34, "electron_masses_by_direction_mₑ": {"along c": 0.28, "along b": 0.35, "along a": 0.43}, "electron_density_of_states_mass_mₑ": 0.52, "effective_density_of_conduction_states_at_300_K_per_cm3": 9.5e+18, "distance_to_the_next_conduction_band_of_its_spin_eV": 0.22, "hole_mass_mₑ": 0.91, "hole_masses_by_direction_mₑ": {"along a": 0.51, "along c": 1.1, "along b": 2.3}, "hole_density_of_states_mass_mₑ": 2.0, "effective_density_of_valence_states_at_300_K_per_cm3": 7.1e+19, "distance_to_the_next_valence_band_of_its_spin_eV": 0.0}, "ground_state": {"method": "r²SCAN", "program": "dft", "energy_above_hull_meV_per_atom": 22, "magnetic_order": "antiferromagnetic"}, "notes_on_the_results": {"notes": ["Two bands of one spin meet at the valence top, to within 5 meV.", "The magnetic cell is twice as large as the crystal's primitive cell. That folds the bands, so the next band can be the same one, brought from another wavevector.", "The remaining notes are on the crystal's structure and ground state.", "Without a U, the gap in r²SCAN of a compound with moments on an open d shell can be several times too narrow."]}, "run_times": {"this_property": ["r²SCAN single point with band energies, 7 runs (20 atoms, 96 k-points, spin-polarised): from 27 s (bands at 1 k-point) to 3.0 min (bands at 320 k-points) on 16 vCPUs (Intel Xeon), summing to 10 min.", "BoltzTraP2, band interpolation and Boltzmann transport (20 atoms, 10 bands, 650 irreducible k-points): 12 s on 4 vCPUs (AMD EPYC).", "Together these used 2.8 vCPU-hours."]}}